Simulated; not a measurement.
{"formula": "Rb2LiNbS4", "space_group": "P-1", "property": "Bader charges", "method": {"name": "r²SCAN+rVV10, with Bader's analysis of the density", "program": "our DFT code", "known_error": "In our tests on over 100 crystals, our DFT code's and VASP's mean charges of an element differed by 0.01 e in the median, and by about 0.3 e at most, in perchlorates, where our DFT code's match a calculation with all the electrons."}, "notes": ["Sites are numbered by element in the order of the structure's list, and are given only where an element's atoms differ by 0.05 e or more.", "A Bader charge is not an oxidation state: in a salt it's usually smaller, and in an alloy it also counts how the atoms share the space.", "Our own script averages the atoms' charges, and gives any maximum of the density on a bond between two like atoms of a non-metal or metalloid to those atoms.", "The remaining notes are on the crystal's structure and ground state.", "The gap in r²SCAN+rVV10 is typically 20 to 30% too narrow, by our tests."], "structure": {"cell": {"a": 7.022, "b": 11.386, "c": 11.812, "alpha": 71.78, "beta": 87.56, "gamma": 83.17}, "sites": [["Rb", "2i", 0.1748, 0.0967, 0.2535], ["Rb", "2i", 0.2357, 0.6284, 0.7212], ["Rb", "2i", 0.2516, 0.651, 0.3473], ["Rb", "2i", 0.2515, 0.1559, 0.8563], ["Li", "2i", 0.2784, 0.4779, 0.0702], ["Li", "2i", 0.3285, 0.9896, 0.5863], ["Nb", "2i", 0.2761, 0.2745, 0.4864], ["Nb", "2i", 0.2856, 0.7702, 0.9871], ["S", "2i", 0.0308, 0.6628, 0.992], ["S", "2i", 0.0453, 0.1438, 0.5354], ["S", "2i", 0.2313, 0.8984, 0.1008], ["S", "2i", 0.2471, 0.4045, 0.5986], ["S", "2i", 0.2592, 0.379, 0.288], ["S", "2i", 0.3402, 0.8828, 0.7948], ["S", "2i", 0.4409, 0.8527, 0.4672], ["S", "2i", 0.4644, 0.3765, 0.9335]], "relaxed_in": "r²SCAN+rVV10", "starting_structure": "a measured one from the Crystallography Open Database"}, "values": {"mean_charges_e": {"Rb": 0.83, "Li": 0.89, "Nb": 1.92, "S": -1.12}, "charges_of_unlike_sites_e": {"S1": -1.11, "S2": -1.09, "S3": -1.07, "S4": -1.07, "S5": -1.13, "S6": -1.15, "S7": -1.18, "S8": -1.15}, "mean_basin_volumes_Å3": {"Rb": 28.5, "Li": 3.7, "Nb": 14.4, "S": 36.9}}, "ground_state": {"method": "r²SCAN+rVV10", "program": "our DFT code", "energy_above_hull_meV_per_atom": 0, "magnetic_order": "none"}, "run_times": {"this_property": ["Our DFT code, r²SCAN+rVV10 single point with Bader charges (32 atoms, 54 k-points): 38 s on 16 vCPUs (AMD EPYC)."]}}